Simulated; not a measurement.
{"material": "amorphous Al₀.₆Si₀.₄O₁.₇ on SiGe", "family": "amorphous insulators on silicon, germanium and other cubic channels", "design": {"channel": "SiGe", "host": "Al", "guest": "Si", "share": 0.4, "nitrogen": 0}, "what": "one periodic stack of amorphous Al₀.₆Si₀.₄O₁.₇ and SiGe(001), with two interfaces", "formula": "Al30Ge44O101Si64", "method": "A stack is periodic, with two abrupt interfaces on SiGe(001), and has no native oxide, interlayer, hydrogen or fixed charge. The insulator has just enough extra anions to take the electrons of the faces' cut bonds. The channel is an unstrained, ordered cell of eight atoms, and not a random alloy. The insulator was melted and quenched between the faces by the learned potential PET-MAD, with every mass set to 25 u, under restraints that keep the channel whole, its back bonds free of anions, the anions apart and the film unpolarised. Then r²SCAN relaxed it for up to about eight steps at one k-point, with the channel's inner planes held, and lined up the two sides by the potentials at their atoms. The insulator's edges are medians over 6 cells of the glass alone, which PET-MAD quenched and r²SCAN relaxed. They are from PBE0 with 1/ε∞ of exact exchange, in one snapshot of PET-MAD's zero-point and 300 K vibrations. The channel's edges are HSE06's at r²SCAN's lattice, with the valence edge raised as spin–orbit coupling raises r²SCAN's. The code is our DFT code, but for the channel's lattice and spin–orbit shift and the glass's ε∞, which are VASP's.", "check_against_measurements": {"summary": "This method failed its check, against internal photoemission from one group on 12 channels and photoemission from seven groups on silicon. Between channels, a change in the insulator's conduction edge over the channel's valence edge was 0.68 eV off (root mean square), where 0.5 was allowed and predicting no change gives 0.70. A change of insulator was 0.69 eV off for electrons, against 0.64, and 0.87 for holes, against 0.92. Without silica, both were about twice as far off as predicting no change. Against internal photoemission, the conduction edges of insulators other than silica lay 0.5 eV too low on silicon, on average, and 0.5 eV too high on germanium. Barriers for holes were 0.7 eV too high on average, and Al₂O₃'s and HfO₂'s on silicon 0.9 to 2.3 eV too high. Nine of the alloy channels weren't compared, SiGe among them. The channel's gap, which the barrier for electrons subtracts, is unchecked, as are the density, the permittivity and the bonds.", "properties": {}}, "caveats": ["The potential feels no long-range field, and it sets where the ions near the interface end up, and so the interface's dipole. Melting eight pairs again in r²SCAN moved their mean barriers by up to 0.7 eV, and the standard errors leave that out.", "A stack has a gap if r²SCAN gives it over 0.3 eV at its one k-point. The others are averaged in, and the mean is unsound if they are the majority.", "By our own rule, a cell is partly crystallised if its cations' strongest Bragg peak is over half a perfect crystal's. Glassy ones have 0.15 to 0.4 of it, and some lie between.", "The hybrid's gaps of these glasses can miss those of real films by about 2 eV either way. Silica's is 9.9 eV against a measured 8.9 (Afanas'ev and Stesmans, 2000)."], "this_stack": {"electron_barrier_ev": 2.807, "hole_barrier_ev": 4.451, "r2scan_gap_at_one_k_point_ev": 1.062}, "mean_of_all_stacks": {"electron_barrier_ev": 3.029, "hole_barrier_ev": 4.23, "percent_with_a_gap": 80.0}, "partly_crystallised": false, "strongest_bragg_peak_of_the_cations": 0.171, "mean_atom_of_the_channel_faces": {"bonds_to_insulator_anions": 2.0, "bonds_to_insulator_cations": 0.062, "bonds_along_the_face": 0.0, "share_with_under_four_bonds": 0.0}, "largest_force_left_ev_angstrom": 0.045, "quench_ps": 13.8, "structure_from_learned_potential": {"lattice_angstrom": [[11.106, 0.0, 0.0], [0.0, 11.106, 0.0], [0.0, 0.0, 32.172]], "sites_fractional": [["Si", 0.9672, 0.9648, 0.4285], ["Ge", 0.244, 0.2766, 0.4375], ["Si", 0.9734, 0.4881, 0.4283], ["Ge", 0.2776, 0.7655, 0.4274], ["Si", 0.4958, 0.9959, 0.4369], ["Ge", 0.7651, 0.2765, 0.4312], ["Si", 0.4787, 0.463, 0.4365], ["Ge", 0.7485, 0.7699, 0.4244], ["Si", 0.1177, 0.3824, 0.3883], ["Ge", 0.3708, 0.1289, 0.3956], ["Si", 0.1209, 0.8729, 0.3882], ["Ge", 0.394, 0.6172, 0.3903], ["Si", 0.6131, 0.3711, 0.3883], ["Ge", 0.8802, 0.1246, 0.3897], ["Si", 0.6144, 0.8914, 0.3858], ["Ge", 0.8702, 0.6256, 0.3859], ["Si", 0.0044, 0.2503, 0.3459], ["Ge", 0.2472, 0.0047, 0.3476], ["Si", 0.0026, 0.747, 0.345], ["Ge", 0.2492, 0.5045, 0.3465], ["Si", 0.496, 0.2428, 0.3468], ["Ge", 0.7479, 0.0077, 0.3447], ["Si", 0.505, 0.7511, 0.3453], ["Ge", 0.7405, 0.4982, 0.3452], ["Si", 0.1223, 0.125, 0.3021], ["Ge", 0.3778, 0.375, 0.3021], ["Si", 0.1223, 0.625, 0.3021], ["Ge", 0.3778, 0.875, 0.3021], ["Si", 0.6223, 0.125, 0.3021], ["Ge", 0.8778, 0.375, 0.3021], ["Si", 0.6223, 0.625, 0.3021], ["Ge", 0.8778, 0.875, 0.3021], ["Si", 0.0027, 0.0, 0.2589], ["Ge", 0.2472, 0.25, 0.2589], ["Si", 0.0027, 0.5, 0.2589], ["Ge", 0.2472, 0.75, 0.2589], ["Si", 0.5027, 0.0, 0.2589], ["Ge", 0.7472, 0.25, 0.2589], ["Si", 0.5027, 0.5, 0.2589], ["Ge", 0.7472, 0.75, 0.2589], ["Si", 0.1223, 0.375, 0.2158], ["Ge", 0.3778, 0.125, 0.2158], ["Si", 0.1223, 0.875, 0.2158], ["Ge", 0.3778, 0.625, 0.2158], ["Si", 0.6223, 0.375, 0.2158], ["Ge", 0.8778, 0.125, 0.2158], ["Si", 0.6223, 0.875, 0.2158], ["Ge", 0.8778, 0.625, 0.2158], ["Si", 0.0027, 0.25, 0.1726], ["Ge", 0.2472, 0.0, 0.1726], ["Si", 0.0027, 0.75, 0.1726], ["Ge", 0.2472, 0.5, 0.1726], ["Si", 0.5027, 0.25, 0.1726], ["Ge", 0.7472, 0.0, 0.1726], ["Si", 0.5027, 0.75, 0.1726], ["Ge", 0.7472, 0.5, 0.1726], ["Si", 0.1223, 0.125, 0.1295], ["Ge", 0.3778, 0.375, 0.1295], ["Si", 0.1223, 0.625, 0.1295], ["Ge", 0.3778, 0.875, 0.1295], ["Si", 0.6223, 0.125, 0.1295], ["Ge", 0.8778, 0.375, 0.1295], ["Si", 0.6223, 0.625, 0.1295], ["Ge", 0.8778, 0.875, 0.1295], ["Si", 0.0046, 0.0005, 0.0887], ["Ge", 0.248, 0.2514, 0.0869], ["Si", 0.0103, 0.4979, 0.0837], ["Ge", 0.2513, 0.7436, 0.0861], ["Si", 0.5107, 0.9972, 0.0873], ["Ge", 0.7535, 0.2472, 0.0857], ["Si", 0.5069, 0.5057, 0.0857], ["Ge", 0.7514, 0.744, 0.0833], ["Si", 0.1311, 0.37, 0.0389], ["Ge", 0.398, 0.1376, 0.0492], ["Si", 0.1294, 0.8804, 0.0478], ["Ge", 0.3917, 0.638, 0.0397], ["Si", 0.6388, 0.3864, 0.0455], ["Ge", 0.8968, 0.1293, 0.0435], ["Si", 0.6249, 0.878, 0.0408], ["Ge", 0.898, 0.6291, 0.0395], ["Si", 0.0394, 0.2176, 0.9959], ["Ge", 0.2574, 0.0191, 0.0117], ["Si", 0.0041, 0.7841, 0.0005], ["Ge", 0.3041, 0.4652, 0.0024], ["Si", 0.5171, 0.2636, 0.0058], ["Ge", 0.7852, 0.9809, 0.0022], ["Si", 0.4695, 0.8072, 0.996], ["Ge", 0.7578, 0.5108, 0.9974], ["O", 0.5477, 0.043, 0.9143], ["O", 0.5303, 0.5501, 0.9146], ["O", 0.1711, 0.0727, 0.7132], ["Al", 0.0782, 0.4058, 0.697], ["Al", 0.1682, 0.4225, 0.7761], ["O", 0.3661, 0.3811, 0.4507], ["Al", 0.855, 0.3215, 0.9236], ["Al", 0.6701, 0.7643, 0.7801], ["O", 0.6534, 0.612, 0.7674], ["Al", 0.9994, 0.324, 0.6113], ["O", 0.3167, 0.1941, 0.5416], ["Si", 0.7374, 0.2361, 0.5935], ["O", 0.6378, 0.6772, 0.6889], ["O", 0.2879, 0.8703, 0.6662], ["Al", 0.6145, 0.3018, 0.6857], ["Si", 0.403, 0.295, 0.559], ["O", 0.8637, 0.8709, 0.4417], ["O", 0.8764, 0.398, 0.807], ["Al", 0.4405, 0.8853, 0.6512], ["O", 0.7331, 0.5311, 0.5224], ["O", 0.1565, 0.2555, 0.4815], ["O", 0.7624, 0.8132, 0.8227], ["O", 0.4621, 0.0432, 0.6467], ["Al", 0.4117, 0.9699, 0.9227], ["O", 0.0203, 0.1952, 0.8011], ["Si", 0.6975, 0.8111, 0.6907], ["O", 0.5123, 0.7694, 0.95], ["O", 0.1545, 0.1274, 0.9897], ["Al", 0.9689, 0.0632, 0.5891], ["Si", 0.5861, 0.5831, 0.7244], ["Si", 0.8362, 0.9482, 0.8146], ["O", 0.938, 0.3737, 0.882], ["O", 0.8334, 0.2436, 0.7499], ["O", 0.03, 0.0163, 0.9235], ["Al", 0.3922, 0.7706, 0.7712], ["Al", 0.2148, 0.5965, 0.834], ["O", 0.7977, 0.4426, 0.9519], ["O", 0.0333, 0.5663, 0.4657], ["Si", 0.7789, 0.1111, 0.7422], ["O", 0.922, 0.7945, 0.899], ["O", 0.0121, 0.7337, 0.6181], ["O", 0.893, 0.8701, 0.9852], ["Si", 0.6563, 0.1218, 0.9327], ["O", 0.1632, 0.5154, 0.6138], ["Al", 0.0265, 0.5768, 0.6316], ["Al", 0.5252, 0.0664, 0.7005], ["O", 0.8847, 0.2002, 0.5985], ["O", 0.4169, 0.3548, 0.9856], ["O", 0.5577, 0.4974, 0.4783], ["O", 0.2252, 0.4276, 0.7188], ["O", 0.6695, 0.7366, 0.4695], ["O", 0.5787, 0.9045, 0.6885], ["O", 0.23, 0.988, 0.4972], ["Si", 0.9444, 0.468, 0.8449], ["O", 0.0355, 0.0281, 0.6381], ["O", 0.0469, 0.8511, 0.6975], ["O", 0.6892, 0.7172, 0.9002], ["O", 0.8523, 0.9975, 0.8605], ["Al", 0.0502, 0.7044, 0.9117], ["Si", 0.2503, 0.5337, 0.5744], ["O", 0.6546, 0.1511, 0.7169], ["Al", 0.9597, 0.874, 0.6431], ["Si", 0.0926, 0.9747, 0.5097], ["Al", 0.9189, 0.8943, 0.7325], ["O", 0.2789, 0.5048, 0.8754], ["O", 0.4181, 0.3082, 0.8968], ["O", 0.885, 0.597, 0.8527], ["Al", 0.6109, 0.1584, 0.5143], ["O", 0.0605, 0.8442, 0.5267], ["Al", 0.8953, 0.9544, 0.9108], ["O", 0.7523, 0.04, 0.786], ["O", 0.9486, 0.908, 0.7855], ["O", 0.5234, 0.2956, 0.5278], ["O", 0.9602, 0.4206, 0.5248], ["O", 0.3473, 0.4275, 0.5639], ["Al", 0.9759, 0.78, 0.5655], ["Si", 0.2714, 0.0272, 0.7453], ["O", 0.6923, 0.2679, 0.6399], ["O", 0.5298, 0.829, 0.7794], ["O", 0.0659, 0.5486, 0.9183], ["O", 0.4939, 0.7854, 0.6165], ["O", 0.1681, 0.5499, 0.5327], ["O", 0.9228, 0.4671, 0.607], ["Si", 0.1842, 0.4714, 0.9159], ["O", 0.5941, 0.4457, 0.7077], ["Al", 0.286, 0.2318, 0.9011], ["Al", 0.6244, 0.6317, 0.5041], ["O", 0.0657, 0.0794, 0.5451], ["O", 0.1076, 0.2852, 0.5775], ["Si", 0.165, 0.1841, 0.8119], ["O", 0.1651, 0.7123, 0.8722], ["Al", 0.3248, 0.8658, 0.501], ["O", 0.4584, 0.2548, 0.6036], ["O", 0.9433, 0.6353, 0.5439], ["O", 0.9107, 0.9142, 0.5879], ["Si", 0.1964, 0.8173, 0.7004], ["Si", 0.9372, 0.2977, 0.7786], ["Al", 0.849, 0.4816, 0.5573], ["O", 0.7043, 0.265, 0.4843], ["O", 0.376, 0.9209, 0.9788], ["O", 0.31, 0.7448, 0.8187], ["O", 0.472, 0.2309, 0.683], ["O", 0.1723, 0.9339, 0.8545], ["O", 0.0498, 0.28, 0.6635], ["O", 0.1808, 0.3303, 0.9242], ["O", 0.9555, 0.2515, 0.9586], ["O", 0.0118, 0.0234, 0.4713], ["O", 0.2092, 0.6766, 0.705], ["Al", 0.1629, 0.2153, 0.5345], ["Si", 0.0334, 0.5417, 0.5159], ["O", 0.2921, 0.0781, 0.9194], ["O", 0.2639, 0.8693, 0.7458], ["Si", 0.6034, 0.6599, 0.934], ["O", 0.2567, 0.555, 0.7823], ["O", 0.2941, 0.5166, 0.9488], ["O", 0.2558, 0.7365, 0.4795], ["O", 0.678, 0.1346, 0.5631], ["O", 0.4097, 0.0467, 0.7352], ["O", 0.1775, 0.1738, 0.8624], ["Al", 0.2922, 0.5658, 0.7279], ["O", 0.2311, 0.0698, 0.7908], ["O", 0.5577, 0.0571, 0.4774], ["O", 0.6007, 0.1765, 0.9772], ["O", 0.088, 0.7504, 0.962], ["O", 0.6605, 0.6284, 0.9797], ["Al", 0.1284, 0.1341, 0.6656], ["O", 0.3264, 0.6547, 0.5818], ["O", 0.3677, 0.8534, 0.8902], ["O", 0.8142, 0.8407, 0.6632], ["O", 0.7333, 0.2235, 0.9108], ["O", 0.7362, 0.3591, 0.5649], ["O", 0.4001, 0.8559, 0.5462], ["O", 0.4051, 0.8845, 0.4509], ["O", 0.0334, 0.3706, 0.7494], ["O", 0.87, 0.3934, 0.4424], ["O", 0.0076, 0.5334, 0.6819], ["Al", 0.1501, 0.0396, 0.8927], ["Al", 0.651, 0.3937, 0.5156], ["Si", 0.4425, 0.7396, 0.5724], ["O", 0.8694, 0.0338, 0.7143], ["Si", 0.4022, 0.1792, 0.6415], ["O", 0.4383, 0.6316, 0.7338], ["O", 0.0836, 0.4953, 0.8252], ["O", 0.7647, 0.8198, 0.7374], ["O", 0.764, 0.016, 0.9461], ["Al", 0.4127, 0.4582, 0.9071], ["O", 0.2615, 0.1719, 0.6414], ["Al", 0.8096, 0.7231, 0.8677], ["O", 0.5407, 0.6662, 0.5462], ["O", 0.2361, 0.3023, 0.799], ["Si", 0.2604, 0.8236, 0.8592]]}, "structure_after_r2scan": {"lattice_angstrom": [[11.106, 0.0, 0.0], [0.0, 11.106, 0.0], [0.0, 0.0, 32.172]], "sites_fractional": [["Si", 0.9675, 0.9628, 0.4284], ["Ge", 0.2426, 0.2757, 0.4364], ["Si", 0.9716, 0.485, 0.4262], ["Ge", 0.2746, 0.7626, 0.4274], ["Si", 0.4932, 0.9931, 0.4344], ["Ge", 0.7641, 0.2743, 0.4297], ["Si", 0.4779, 0.4601, 0.4354], ["Ge", 0.7496, 0.768, 0.4233], ["Si", 0.1177, 0.3797, 0.3876], ["Ge", 0.3688, 0.1289, 0.3952], ["Si", 0.1209, 0.871, 0.3883], ["Ge", 0.3928, 0.6174, 0.3906], ["Si", 0.6124, 0.3683, 0.3877], ["Ge", 0.8804, 0.1234, 0.3901], ["Si", 0.6157, 0.8881, 0.3854], ["Ge", 0.8702, 0.6256, 0.385], ["Si", 0.0031, 0.2492, 0.3453], ["Ge", 0.2468, 0.0027, 0.3471], ["Si", 0.0022, 0.7473, 0.3443], ["Ge", 0.2492, 0.503, 0.346], ["Si", 0.4946, 0.2419, 0.346], ["Ge", 0.7482, 0.0063, 0.3444], ["Si", 0.5038, 0.7502, 0.3449], ["Ge", 0.7398, 0.4965, 0.3447], ["Si", 0.1223, 0.125, 0.3021], ["Ge", 0.3778, 0.375, 0.3021], ["Si", 0.1223, 0.625, 0.3021], ["Ge", 0.3778, 0.875, 0.3021], ["Si", 0.6223, 0.125, 0.3021], ["Ge", 0.8778, 0.375, 0.3021], ["Si", 0.6223, 0.625, 0.3021], ["Ge", 0.8778, 0.875, 0.3021], ["Si", 0.0027, 0.0, 0.2589], ["Ge", 0.2472, 0.25, 0.2589], ["Si", 0.0027, 0.5, 0.2589], ["Ge", 0.2472, 0.75, 0.2589], ["Si", 0.5027, 0.0, 0.2589], ["Ge", 0.7472, 0.25, 0.2589], ["Si", 0.5027, 0.5, 0.2589], ["Ge", 0.7472, 0.75, 0.2589], ["Si", 0.1223, 0.375, 0.2158], ["Ge", 0.3778, 0.125, 0.2158], ["Si", 0.1223, 0.875, 0.2158], ["Ge", 0.3778, 0.625, 0.2158], ["Si", 0.6223, 0.375, 0.2158], ["Ge", 0.8778, 0.125, 0.2158], ["Si", 0.6223, 0.875, 0.2158], ["Ge", 0.8778, 0.625, 0.2158], ["Si", 0.0027, 0.25, 0.1726], ["Ge", 0.2472, 0.0, 0.1726], ["Si", 0.0027, 0.75, 0.1726], ["Ge", 0.2472, 0.5, 0.1726], ["Si", 0.5027, 0.25, 0.1726], ["Ge", 0.7472, 0.0, 0.1726], ["Si", 0.5027, 0.75, 0.1726], ["Ge", 0.7472, 0.5, 0.1726], ["Si", 0.1223, 0.125, 0.1295], ["Ge", 0.3778, 0.375, 0.1295], ["Si", 0.1223, 0.625, 0.1295], ["Ge", 0.3778, 0.875, 0.1295], ["Si", 0.6223, 0.125, 0.1295], ["Ge", 0.8778, 0.375, 0.1295], ["Si", 0.6223, 0.625, 0.1295], ["Ge", 0.8778, 0.875, 0.1295], ["Si", 0.0018, 0.0007, 0.0886], ["Ge", 0.246, 0.2508, 0.0872], ["Si", 0.0068, 0.4982, 0.0838], ["Ge", 0.2495, 0.7441, 0.0862], ["Si", 0.5075, 0.9982, 0.0874], ["Ge", 0.7518, 0.2469, 0.0862], ["Si", 0.5054, 0.5056, 0.0855], ["Ge", 0.7491, 0.7433, 0.0833], ["Si", 0.1239, 0.3654, 0.0393], ["Ge", 0.3901, 0.1334, 0.048], ["Si", 0.121, 0.8746, 0.0475], ["Ge", 0.385, 0.6342, 0.0388], ["Si", 0.6324, 0.3804, 0.0453], ["Ge", 0.8877, 0.1247, 0.043], ["Si", 0.6178, 0.8746, 0.0409], ["Ge", 0.8886, 0.6228, 0.0382], ["Si", 0.029, 0.2141, 0.9961], ["Ge", 0.2451, 0.0154, 0.0121], ["Si", 0.9948, 0.778, 0.0003], ["Ge", 0.2941, 0.4607, 0.0034], ["Si", 0.5081, 0.2607, 0.0055], ["Ge", 0.7773, 0.974, 0.0023], ["Si", 0.4633, 0.8015, 0.9962], ["Ge", 0.7465, 0.5012, 0.9962], ["O", 0.5331, 0.032, 0.9149], ["O", 0.5063, 0.5438, 0.9161], ["O", 0.1622, 0.0584, 0.7132], ["Al", 0.07, 0.3888, 0.6969], ["Al", 0.156, 0.4065, 0.7762], ["O", 0.3646, 0.3799, 0.4502], ["Al", 0.8411, 0.3105, 0.9232], ["Al", 0.658, 0.7445, 0.779], ["O", 0.6452, 0.5928, 0.7659], ["Al", 0.9953, 0.3096, 0.6107], ["O", 0.3112, 0.1961, 0.5381], ["Si", 0.735, 0.2232, 0.5919], ["O", 0.6281, 0.6593, 0.6876], ["O", 0.2782, 0.8493, 0.6667], ["Al", 0.608, 0.2828, 0.6841], ["Si", 0.4013, 0.2888, 0.5581], ["O", 0.8642, 0.8686, 0.441], ["O", 0.8628, 0.3805, 0.8057], ["Al", 0.4303, 0.8669, 0.6513], ["O", 0.7326, 0.5234, 0.523], ["O", 0.1501, 0.253, 0.4795], ["O", 0.7487, 0.7953, 0.8216], ["O", 0.4502, 0.0245, 0.646], ["Al", 0.399, 0.9543, 0.9234], ["O", 0.0088, 0.1785, 0.8008], ["Si", 0.6871, 0.7933, 0.6896], ["O", 0.5063, 0.7671, 0.9496], ["O", 0.1425, 0.1223, 0.989], ["Al", 0.9644, 0.0483, 0.588], ["Si", 0.5774, 0.5633, 0.723], ["Si", 0.8219, 0.93, 0.8142], ["O", 0.924, 0.3593, 0.8808], ["O", 0.8246, 0.2241, 0.7487], ["O", 0.0136, 0.0035, 0.9232], ["Al", 0.3764, 0.755, 0.7717], ["Al", 0.2007, 0.579, 0.8344], ["O", 0.7806, 0.4339, 0.9497], ["O", 0.0331, 0.5597, 0.4643], ["Si", 0.7688, 0.0923, 0.7411], ["O", 0.906, 0.7781, 0.8992], ["O", 0.0065, 0.722, 0.6177], ["O", 0.883, 0.8628, 0.9842], ["Si", 0.6424, 0.1119, 0.9324], ["O", 0.1688, 0.5193, 0.6118], ["Al", 0.0278, 0.5649, 0.6299], ["Al", 0.5145, 0.05, 0.6996], ["O", 0.8825, 0.1869, 0.5975], ["O", 0.4097, 0.3545, 0.9851], ["O", 0.5591, 0.4916, 0.4773], ["O", 0.2153, 0.4096, 0.7193], ["O", 0.6747, 0.7292, 0.4686], ["O", 0.5683, 0.887, 0.6879], ["O", 0.2301, 0.9849, 0.497], ["Si", 0.9296, 0.4524, 0.8435], ["O", 0.0276, 0.0125, 0.6377], ["O", 0.0369, 0.8345, 0.6978], ["O", 0.6732, 0.6983, 0.8982], ["O", 0.8358, 0.979, 0.8602], ["Al", 0.035, 0.6894, 0.9121], ["Si", 0.2531, 0.5287, 0.5714], ["O", 0.6458, 0.1325, 0.7152], ["Al", 0.9491, 0.8594, 0.6422], ["Si", 0.0936, 0.969, 0.51], ["Al", 0.9077, 0.8752, 0.7325], ["O", 0.2608, 0.4872, 0.8761], ["O", 0.402, 0.2945, 0.8985], ["O", 0.8702, 0.5815, 0.8506], ["Al", 0.6099, 0.152, 0.5123], ["O", 0.0638, 0.8386, 0.5277], ["Al", 0.8796, 0.9393, 0.911], ["O", 0.7399, 0.022, 0.7849], ["O", 0.9355, 0.8903, 0.7855], ["O", 0.5234, 0.2884, 0.5276], ["O", 0.9573, 0.4093, 0.5219], ["O", 0.356, 0.4244, 0.5661], ["Al", 0.9771, 0.7688, 0.5646], ["Si", 0.2619, 0.0132, 0.7455], ["O", 0.6869, 0.2503, 0.6382], ["O", 0.5166, 0.807, 0.7785], ["O", 0.0477, 0.5337, 0.919], ["O", 0.485, 0.7709, 0.6156], ["O", 0.1714, 0.5252, 0.5293], ["O", 0.9248, 0.4543, 0.6053], ["Si", 0.166, 0.4558, 0.9166], ["O", 0.589, 0.4266, 0.7057], ["Al", 0.2708, 0.2166, 0.9021], ["Al", 0.6273, 0.6249, 0.503], ["O", 0.0644, 0.0733, 0.5455], ["O", 0.1064, 0.2829, 0.5768], ["Si", 0.1533, 0.1679, 0.8122], ["O", 0.1494, 0.6954, 0.8723], ["Al", 0.3277, 0.865, 0.5], ["O", 0.451, 0.235, 0.6018], ["O", 0.9502, 0.6236, 0.5429], ["O", 0.9046, 0.9006, 0.5865], ["Si", 0.1859, 0.8009, 0.7014], ["Si", 0.926, 0.2804, 0.7778], ["Al", 0.8504, 0.4698, 0.5559], ["O", 0.7028, 0.2598, 0.4829], ["O", 0.3675, 0.9122, 0.9797], ["O", 0.2943, 0.7303, 0.819], ["O", 0.4647, 0.2131, 0.6812], ["O", 0.1545, 0.9173, 0.8548], ["O", 0.0433, 0.2641, 0.6628], ["O", 0.1644, 0.3146, 0.9247], ["O", 0.9423, 0.2465, 0.9591], ["O", 0.0105, 0.0171, 0.4721], ["O", 0.2, 0.6616, 0.7094], ["Al", 0.1565, 0.2141, 0.5329], ["Si", 0.0349, 0.5283, 0.5138], ["O", 0.2776, 0.0621, 0.9199], ["O", 0.2535, 0.8564, 0.7461], ["Si", 0.5881, 0.6497, 0.9338], ["O", 0.2488, 0.5363, 0.7833], ["O", 0.2747, 0.5042, 0.9493], ["O", 0.2584, 0.7341, 0.4799], ["O", 0.6772, 0.1231, 0.5608], ["O", 0.4001, 0.0325, 0.7351], ["O", 0.1652, 0.1573, 0.8627], ["Al", 0.2844, 0.5461, 0.7288], ["O", 0.2209, 0.0538, 0.7912], ["O", 0.5551, 0.0527, 0.4752], ["O", 0.5892, 0.1728, 0.9762], ["O", 0.0759, 0.7406, 0.9613], ["O", 0.6469, 0.6182, 0.9792], ["Al", 0.1206, 0.1178, 0.6653], ["O", 0.3209, 0.6562, 0.5726], ["O", 0.3502, 0.8386, 0.8909], ["O", 0.8036, 0.8233, 0.6617], ["O", 0.7215, 0.2107, 0.9097], ["O", 0.7368, 0.3476, 0.5641], ["O", 0.4093, 0.8589, 0.5443], ["O", 0.402, 0.8829, 0.4489], ["O", 0.0217, 0.3545, 0.7488], ["O", 0.8657, 0.3938, 0.4408], ["O", 0.0068, 0.517, 0.6795], ["Al", 0.136, 0.0236, 0.8932], ["Al", 0.65, 0.387, 0.5149], ["Si", 0.4426, 0.737, 0.5692], ["O", 0.8593, 0.0141, 0.7136], ["Si", 0.3937, 0.1615, 0.6398], ["O", 0.4303, 0.608, 0.7324], ["O", 0.0691, 0.4799, 0.8239], ["O", 0.753, 0.8021, 0.7365], ["O", 0.7501, 0.0059, 0.9462], ["Al", 0.3946, 0.4443, 0.9096], ["O", 0.2528, 0.155, 0.6403], ["Al", 0.7956, 0.7066, 0.8671], ["O", 0.544, 0.6645, 0.5446], ["O", 0.2234, 0.2858, 0.7988], ["Si", 0.2436, 0.8076, 0.8597]]}, "definitions": "The barrier for holes is the channel's valence edge less the insulator's, and that for electrons is the insulator's conduction edge less the channel's. By our own rule, the glass's valence edge passes over one filled level for every 20 anions, which in oxides usually puts it 0.2 to 0.7 eV under the highest, and with nitrogen can put it further. Its conduction edge passes over up to as many empty levels that are spread over fewer than ten atoms.", "run_times": ["r²SCAN and HSE06 on the channel's crystal in our DFT code (8 atoms): 40 s on 16 vCPUs (AMD EPYC).", "melt, quench and vibrations of the glass with PET-MAD, 6 runs (116 atoms): 2,317 to 2,415 s each on 4 vCPUs (AMD EPYC).", "r²SCAN relaxation of the glass in our DFT code, 6 runs (116 atoms): 118 to 211 s each on 16 vCPUs (AMD EPYC, Intel Xeon).", "levels of the glass in our DFT code, once with HSE06 and twice with dielectric-dependent PBE0, 6 runs (116 atoms): 167 to 314 s each on 16 vCPUs (AMD EPYC, Intel Xeon).", "melt and quench of the insulator on the channel with PET-MAD, 10 runs (239 atoms): 990 to 1,347 s each on 16 vCPUs (AMD EPYC).", "r²SCAN relaxation of the stack in our DFT code, 10 runs (239 atoms): 164 to 600 s each on 16 vCPUs (AMD EPYC, Intel Xeon)."]}